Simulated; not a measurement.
{"formula": "Ba2Sn3O8", "space_group": "C2/m", "property": "point defect", "of": {"defect": "Nd on Ba's site"}, "method": {"name": "r²SCAN supercell at one k-point, searched from several starting structures in PBEsol, relaxed in VASP, given its energies by single points in our DFT code, corrected for its size, and set against HSE06's band edges, with the 4f electrons of Nd held in the core, as many as Nd³⁺ has", "program": "VASP 6.6.1 for the supercells' structures, with our DFT code for their energies, our DFT code for the band edges and the permittivity, and pydefect 0.10.1 for the correction", "known_error": "This sort of defect wasn't checked systematically, but donors' levels deeper than 0.1 eV were 0.4 eV from measured ones on average, and anion vacancies' 0.6 eV; any level at which the 4f shell of Nd gains or loses an electron is missing, and so is any charge that needs one; formation energies were 0.5 eV off for Schottky and Frenkel pairs, nearly all in halides, and a like calculation of neutral oxygen vacancies was 0.8 eV off. All those tests but the oxygen vacancies' had VASP's energies for the supercells, and not our DFT code's. The cells weren't relaxed again in our DFT code, which would usually change the energies only slightly."}, "notes": ["Charges from +1 to −1 were calculated, in a supercell of 65 atoms whose images lie 10.2 Å apart. There, at one mean-value k-point, away from Γ, VASP relaxed ten defect structures with PBEsol, and then, with r²SCAN, the best at each charge that the defect held. A relaxation stops, often at its first step in the second functional, once it is predicted to gain under 4 meV more in the first or 8 meV in the second, and that gain is counted. One that runs out of steps may have up to 50 meV left. The size correction (after Kumagai and Oba) uses a static permittivity of 9.3 to 10.4 by axis.", "The remaining notes are on the crystal's structure and ground state.", "The gap in r²SCAN is typically 20 to 30% too narrow, by our tests."], "caution": "Some of these results are doubtful; see the notes after them.", "values": {"host_band_gap_eV": 3.87, "stable_charges": [1, 0], "further_charges_may_be_stable": true, "transition_levels": [{"charges": "+1/0", "above_valence_band_eV": null, "below_conduction_band_eV": null}], "formation_energy_with_fermi_level_at_valence_band_top_eV": {"+1": -2.36, "0": null}, "formation_energy_with_fermi_level_in_mid_gap_eV": -0.42, "growth_for_these_energies": {"favours_the_defect": "most", "chemical_potentials_from_elements_at_0_K_eV": {"Nd": -5.51, "Ba": -3.9}, "in_equilibrium_with": ["the phases into which the crystal would decompose, in its place", "elemental Sn", "solid SnO₂ from the Materials Project", "solid BaSnO₃ from the Materials Project", "solid Nd₂Sn₂O₇ from the Materials Project"]}, "unpaired_electrons_outside_4f_shells": {"+1": 0, "0": 1}}, "structure": {"cell": {"a": 12.628, "b": 6.49, "c": 5.475, "beta": 110.01}, "sites": [["Ba", "4i", 0.2822, 0, 0.832], ["Sn", "2a", 0, 0, 0], ["Sn", "4h", 0, 0.2594, 0.5], ["O", "4i", 0.0914, 0, 0.4031], ["O", "4i", 0.3966, 0, 0.5215], ["O", "8j", 0.0929, 0.2169, 0.8853]], "relaxed_in": "r²SCAN", "starting_structure": "a calculated one, made by putting other elements into a structure from the Materials Project or the Crystallography Open Database and relaxing it with the learned potential PET-OMat"}, "ground_state": {"method": "r²SCAN", "program": "our DFT code", "energy_above_hull_meV_per_atom": 46, "magnetic_order": "none"}, "notes_on_the_results": {"notes": ["Aligned by the mean electrostatic potential, HSE06's valence-band top lies 0.79 eV below r²SCAN's, and its conduction-band bottom 0.24 eV above r²SCAN's, whose gap is 2.83 eV with the supercell's settings. These values leave out spin–orbit coupling, which hardly changes the ground state's gap. Unless it is said below, a deep level stays put while those edges move, so its depth changes by that edge's shift.", "The formation energies and levels are from single points in our DFT code with r²SCAN, at the same k-point, on the structures that VASP relaxed: the perfect cell's and the defect's at a charge of +1, and also as the trapped electron distorts it. The elements' energies are our DFT code's too, as the chemical potentials are. The structures, the spins and the orbitals that decide which states count are VASP's. So are r²SCAN's own gap and band edges above. Our DFT code holds the 4f electrons of Nd in the core too, with an f projector that was set by agreement with VASP.", "It isn't known whether the defect can turn negative.", "At a charge of +1, it has 6 O at 2.35 to 2.64 Å, where Ba had 6 O at 2.57 to 2.87 Å. At a charge of 0 the defect has the localised electron. 30% of its orbital is on one Sn, with 35% in all on five O nearby. The Sn's 6 bonds to O, of 2.04 to 2.24 Å, lengthen by between 0.05 and 0.32 Å.", "These energies put the crystal 46 meV per atom above its competing phases of other formulas, so it is taken as level with them, which narrows the chemical potentials' range or fixes them.", "The 4f electrons of Nd are held in the core, so any band edge, level or trapping that they would bring is left out. At a charge of −1 the extra electrons spread widely from each of the search's usual starting structures that settled in PBEsol, whose conduction band lies too low. So four distorted starting structures were relaxed again at a k-point where that band lies 0.63 eV higher. None gave a settled structure with those electrons localised in the gap. A DX centre isn't ruled out.", "These further numbers aren't settled. The distortion that traps the electron costs 1.03 eV, so that its light would peak at 2.74 eV.", "At a charge of 0 the electron is loosely trapped. In our tests such ones came out up to 1.1 eV deeper than in HSE06, so that charge's energy and levels aren't settled.", "These numbers aren't settled, and are only for information. With the Fermi level at the valence-band top, the formation energy came out at 1.42 eV at a charge of 0. A localised carrier's energy is from an orbital of the distorted cell without it, and moves with its band edge from r²SCAN to HSE06. Counted from the valence-band top, the runs put the level (+1/0) at 3.77 eV.", "O₂ is taken as no richer than at 1000 K and 1 bar, and all else is at 0 K. With the Fermi level less than 2.36 eV above the valence-band top its energy is below zero, so it would form until it had pushed the Fermi level back.", "Only the nearest neighbours are listed, so longer bonds may be left out. HSE06 often makes so wide a gap too narrow, by a few tenths of an eV or, in the widest, by over 2 eV, so levels may lie further from one edge or both than is given, and one just inside the true gap may be missed. The edges' error also passes into the formation energies of charged states, and of those with a shallow or localised carrier."]}, "run_times": {"this_property": ["Our DFT code, r²SCAN single point, 2 runs: 6 s (13 atoms, 48 k-points) and 16 s (65 atoms, 1 k-point) on 4 vCPUs (AMD EPYC).", "Our DFT code, r²SCAN single point, 2 runs (65 atoms, 1 k-point, charged cell): 16 to 18 s each on 16 vCPUs (Intel Xeon).", "Our DFT code, HSE06 single point with band energies (13 atoms, 48 k-points, bands at 3 k-points): 82 s on 16 vCPUs (AMD EPYC).", "Our DFT code, r²SCAN single point with band energies, 2 runs (13 atoms, 100 k-points): 12 s (bands at 15 k-points) and 16 s (bands at 4 k-points) on 4 vCPUs.", "Our DFT code, r²SCAN DFPT Γ-point phonons, permittivity and Born charges with their ground state (13 atoms, 48 k-points, further k-points of its own for the field's response): 29 s on 16 vCPUs (AMD EPYC).", "pydefect, finite-size charge corrections, 17 runs: 2 to 3 s each on 4 vCPUs (AMD EPYC), summing to 39 s.", "Its runs, timed or not, include those on the perfect crystal, and any on an element, but not those behind its hull of competing phases."]}}